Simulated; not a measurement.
{"property": "hyperfine couplings of a paramagnetic defect, as ESR and ENDOR would see them", "host": "α-quartz SiO₂", "formula": "SiO2", "defect": "Zr on a site of Si next to Zr on a site of Si", "symbol": "Zr_Si–Zr_Si", "charge": 1, "spin_S": "1/2", "method": "Every coupling is calculated by DFT, and not measured, in the plane-wave PAW program VASP 6.6.1 (a patched build), with the tensors as in Szász, Hornos, Marsman and Gali (Phys. Rev. B 88, 075202). Each is under its method's name: the screened hybrid HSE06; DD-PBE0, an unscreened hybrid with a share of 1/ε∞ = 0.417 of exact exchange (with ε∞ from r²SCAN in our DFT code); the meta-GGA r²SCAN; or the GGA PBEsol. With less exact exchange a trapped carrier tends to spread further. The cell has 144 sites, on r²SCAN's lattice from our DFT code, with the Γ point alone, a cutoff of 400 eV and the PAW files O, Si_GW and Zr_sv_GW. The starting structure and the spin came from an earlier search over sites, shapes and spins, in r²SCAN and HSE06 in our DFT code. HSE06 relaxed it at that spin, aiming at forces under 0.05 eV/Å. Each method was then made self-consistent at that one structure and spin, from HSE06's orbitals. The contact term includes VASP's perturbative term for the core's polarisation at O, which VASP finds with a GGA's potential in every method. It leaves out the frozen core's polarisation at Si and Zr. The calculation is scalar-relativistic, with no spin–orbit coupling, and so has no g shift and no orbital term. It has no vibrations either. Nuclear spins, moments and abundances are from EasySpin's table, after Stone (IAEA INDC(NDS)-0658 and 0650).", "lab_check": "For nuclei other than transition-metal guests' own, the method passed its check against 73 measured couplings of 45 centres: HSE06's median error in a coupling's size was 7%, with 65 within 30%. DD-PBE0's was 7%, r²SCAN's 10% and PBEsol's 19%. HSE06's median error in 16 measured quadrupole couplings' sizes was 8%, and 58 of 71 centres had the point group of their source's model. Signs weren't checked, and many of the measured values were read from abstracts or from others' tables. Another 8 measured centres have no finished calculation.", "known_error": "In tests in HSE06 on a few centres, the largest coupling of the atom with the most spin changed by up to 7% in a cell twice as large (5 centres, in SiC, AlN, Si₃N₄ and HfO₂), by up to 3% with a higher cutoff and finer grids (9 centres), and by under 1% when relaxed further (10). In the first two of those tests, weaker couplings changed by up to 11% and 6%. All of those were at the Γ point. For five more centres in smaller cells of InGaZnO₄, In₂O₃ and ZnO, three of them at a mean-value point, the higher cutoff and finer grids changed none by over 4%. In narrower gaps the spin reaches further, and the errors are larger: for Se⁺ in Si, in PBEsol, 512 sites on a mesh changed the nearest Si's coupling by about 20%, and a weaker one by over a factor of two. Each PAW file was tested on a few small radicals or free ions, against all-electron X2C in PySCF in the same functional, with the coupling's operator by our own code. Each isotope below has VASP's error in a for the worst test with s-like spin, and for the worst with pure p or d spin, whose a comes from polarisation alone, where there was such a test. Those errors are percentages of the all-electron HSE06 value, and a positive one lies on the side away from zero. With p or d spin, much of r²SCAN's and PBEsol's difference from HSE06 in a is this error in the core's treatment, so b and the atoms' spins compare the functionals more fairly. The field gradients weren't tested in that way. Quadrupole couplings of B, Zn, Ga, Ge and In may be somewhat off. Searching 61 defects again, with three times the random moves, found a lower state at 7 of their 183 stable charges (4%).", "definitions": "Couplings are for H = S·A·I, with the state's whole spin S, and include the sign of the isotope's magnetic moment. The isotropic part a is the contact term. The axial part b is half of the dipolar principal value of largest size, so an axial tensor has a + 2b along its axis and a − b across it. At g = 2, 28.0 MHz splits a line by 1 mT. Vzz is the electric field gradient's principal value of largest size, and η is |Vxx − Vyy|/|Vzz|. In the methods other than HSE06, b and Vzz are from the principal values whose axes lie nearest to HSE06's. An atom's spin is the net spin, in electrons, of all the space that is nearer to it than to any other atom, so a vacancy's is shared among its neighbours. The parts by angular momentum are those within its PAW sphere, which misses much of a diffuse orbital and can take in some of a neighbour's. Places are in Å from the defect's middle. They and the axes are in the Cartesian frame of the primitive cell below. A small v is a vacancy.", "notes": ["A small a of Zr is rough, and wasn't used in finding the point group. The couplings were calculated with VASP's fine grid doubled. "], "structure_in_HSE06": {"in_words": "One Zr lies between the sites, with 6 O at 1.90 to 2.83 Å. One Zr lies 0.40 Å from a 4-fold site of Si, with 4 O at 1.91 to 2.10 Å. A 4-fold site of Si is empty, 1.13 Å from the Zr and 2.71 Å from the Zr. Those two atoms are 3.78 Å apart.", "atoms_as_element_x_y_z_spin": ["Zr -0.16 -1.31 -0.95 -0.02", "Zr 0.43 1.68 1.29 0.00", "O -0.82 0.20 0.46 0.89", "O 1.53 -0.33 -0.75 0.00", "O -0.78 -2.31 0.54 0.04", "O 1.57 2.57 0.05 0.01", "O 1.63 1.15 2.69 0.00", "O -0.54 3.06 2.19 0.00", "O -1.33 -0.12 -1.93 0.06"]}, "spin_on_all_atoms_by_element": {"HSE06": {"O": 1.02, "Si": 0.0, "Zr": -0.03}, "DD-PBE0": {"O": 1.02, "Si": 0.0, "Zr": -0.02}, "r²SCAN": {"O": 1.03, "Si": 0.0, "Zr": -0.03}, "PBEsol": {"O": 1.02, "Si": 0.0, "Zr": -0.02}}, "isotopes": {"⁹¹Zr": {"I": "5/2", "γ/2π_MHz/T": -3.975, "Q_barn": -0.176, "natural_abundance_percent": 11.22, "tests_on_radicals": {"with pure d spin": {"all_electron_a_in_HSE06_MHz": 241, "VASP's_error_percent": {"HSE06": 16, "r²SCAN": 58}}, "with s-like spin": {"all_electron_a_in_HSE06_MHz": -255, "VASP's_error_percent": {"HSE06": -12, "r²SCAN": -9, "PBEsol": -10}}, "VASP's_error_in_b_in_HSE06_percent": 0}}, "¹⁷O": {"I": "5/2", "γ/2π_MHz/T": -5.774, "Q_barn": -0.0256, "natural_abundance_percent": 0.038, "tests_on_radicals": {"with s-like spin": {"all_electron_a_in_HSE06_MHz": -275, "VASP's_error_percent": {"HSE06": 3, "r²SCAN": 15, "PBEsol": 6}}, "with pure p spin": {"all_electron_a_in_HSE06_MHz": -58.8, "VASP's_error_percent": {"HSE06": 5, "r²SCAN": 69, "PBEsol": 19}}, "VASP's_error_in_b_in_HSE06_percent": 2}}, "²⁹Si": {"I": "1/2", "γ/2π_MHz/T": -8.465, "natural_abundance_percent": 4.6832, "tests_on_radicals": {"with s-like spin": {"all_electron_a_in_HSE06_MHz": -416, "VASP's_error_percent": {"HSE06": 1, "r²SCAN": -5, "PBEsol": 2}}, "with pure p spin": {"all_electron_a_in_HSE06_MHz": -145, "VASP's_error_percent": {"HSE06": 3, "r²SCAN": -15, "PBEsol": 8}}, "VASP's_error_in_b_in_HSE06_percent": -1}}}, "about_the_shells": "No symmetry was imposed on the runs. The approximate point group has those of the crystal's operations that keep the nearby atoms within 0.07 Å (0.2 Å in a flexible network, if its bonds match), and the main spins and their couplings within 15%, in HSE06 or on a mesh if one was run. Spins and tensors are averaged over it, since the supercell and its k-point often have less symmetry than the defect. Where they split like nuclei by more than that, the group found is too low. A shell is the nuclei of one element that lie about as far from the defect's middle and whose principal values match within about 5% of the largest, by symmetry or by chance. Its values are their mean, and its place, neighbours and axis are those of one of them. Only the defect's own atoms, those with the most spin and the most strongly coupled are given, and none that lies nearly as close to the defect's image in the next cell. The values are for one frozen structure, whose spin can be gathered on fewer atoms than ESR finds. A real centre that hops or tunnels between like distortions shows their average, and one on another of the host's sites may differ.", "approximate_point_group": "C1", "shells": [{"nucleus": "⁹¹Zr", "count": 1, "role": "the defect's own", "place_Å": "0.43 1.68 1.29", "from_the_nearest_atom_with_the_most_spin_Å": 2.1, "neighbours": "4 O at 1.91 to 2.10 Å", "spin_on_each_atom": {"HSE06": -0.004, "DD-PBE0": -0.004, "r²SCAN": -0.007, "PBEsol": -0.005}, "spin_in_its_sphere_in_HSE06": {"s": -0.002, "p": 0.002, "d": -0.009, "f": 0.001}, "isotropic_a_MHz": {"HSE06": 16.2, "DD-PBE0": 17.9, "r²SCAN": 14.2, "PBEsol": 13.0}, "axial_b_MHz": {"HSE06": -4.52, "DD-PBE0": -4.3, "r²SCAN": -4.68, "PBEsol": -4.98}, "principal_values_in_HSE06_MHz": [20.9, 20.6, 7.18], "axis_of_b_in_HSE06": "0.13 -0.65 0.75", "quadrupole_coupling_eQVzz/h_MHz": {"HSE06": -25.2, "DD-PBE0": -25.5, "r²SCAN": -25.1, "PBEsol": -23.9}, "η_in_HSE06": 0.97}, {"nucleus": "⁹¹Zr", "count": 1, "role": "the defect's own", "place_Å": "-0.16 -1.31 -0.95", "from_the_nearest_atom_with_the_most_spin_Å": 2.17, "neighbours": "6 O at 1.90 to 2.83 Å", "spin_on_each_atom": {"HSE06": -0.021, "DD-PBE0": -0.02, "r²SCAN": -0.021, "PBEsol": -0.018}, "spin_in_its_sphere_in_HSE06": {"s": -0.004, "p": -0.001, "d": -0.016}, "isotropic_a_MHz": {"HSE06": 19.1, "DD-PBE0": 19.0, "r²SCAN": 18.8, "PBEsol": 19.2}, "axial_b_MHz": {"HSE06": -0.27, "DD-PBE0": -0.26, "r²SCAN": -0.23, "PBEsol": -0.19}, "principal_values_in_HSE06_MHz": [19.6, 19.2, 18.6], "quadrupole_coupling_eQVzz/h_MHz": {"HSE06": -62.9, "DD-PBE0": -63.6, "r²SCAN": -61.9, "PBEsol": -61.0}, "η_in_HSE06": 0.52}, {"nucleus": "¹⁷O", "count": 1, "role": "the one with the most spin in HSE06", "place_Å": "-0.82 0.20 0.46", "neighbours": "2 Zr at 2.10 to 2.17 Å", "spin_on_each_atom": {"HSE06": 0.892, "DD-PBE0": 0.933, "r²SCAN": 0.842, "PBEsol": 0.735}, "spin_in_its_sphere_in_HSE06": {"s": 0.011, "p": 0.698}, "isotropic_a_MHz": {"HSE06": -39.8, "DD-PBE0": -51.2, "r²SCAN": -89.7, "PBEsol": -21.5}, "core's_part_of_a_in_HSE06_MHz": 110, "axial_b_MHz": {"HSE06": -128, "DD-PBE0": -133, "r²SCAN": -123, "PBEsol": -105}, "principal_values_in_HSE06_MHz": [-297, 89.4, 88.0], "axis_of_b_in_HSE06": "0.18 -0.59 0.79", "quadrupole_coupling_eQVzz/h_MHz": {"HSE06": -15.1, "DD-PBE0": -15.8, "r²SCAN": -14.3, "PBEsol": -11.9}, "η_in_HSE06": 0.23}, {"nucleus": "¹⁷O", "count": 1, "place_Å": "-1.33 -0.12 -1.93", "from_the_nearest_atom_with_the_most_spin_Å": 2.47, "neighbours": "1 Si at 1.62 Å and 1 Zr at 1.93 Å", "spin_on_each_atom": {"HSE06": 0.064, "DD-PBE0": 0.044, "r²SCAN": 0.086, "PBEsol": 0.121}, "spin_in_its_sphere_in_HSE06": {"s": 0.003, "p": 0.058}, "isotropic_a_MHz": {"HSE06": -19.3, "DD-PBE0": -19.3, "r²SCAN": -23.9, "PBEsol": -16.3}, "core's_part_of_a_in_HSE06_MHz": 9.44, "axial_b_MHz": {"HSE06": -11.6, "DD-PBE0": -8.45, "r²SCAN": -15.0, "PBEsol": -19.6}, "principal_values_in_HSE06_MHz": [-42.5, -7.9, -7.38], "axis_of_b_in_HSE06": "0.09 0.48 0.87", "quadrupole_coupling_eQVzz/h_MHz": {"HSE06": -2.62, "DD-PBE0": -2.84, "r²SCAN": -2.31, "PBEsol": -2.12}, "η_in_HSE06": 0.08}, {"nucleus": "¹⁷O", "count": 1, "place_Å": "-0.78 -2.31 0.54", "from_the_nearest_atom_with_the_most_spin_Å": 2.51, "neighbours": "1 Si at 1.62 Å and 1 Zr at 1.90 Å", "spin_on_each_atom": {"HSE06": 0.042, "DD-PBE0": 0.031, "r²SCAN": 0.052, "PBEsol": 0.069}, "spin_in_its_sphere_in_HSE06": {"s": 0.001, "p": 0.038}, "isotropic_a_MHz": {"HSE06": -6.73, "DD-PBE0": -7.99, "r²SCAN": -8.49, "PBEsol": -3.71}, "core's_part_of_a_in_HSE06_MHz": 6.34, "axial_b_MHz": {"HSE06": -7.9, "DD-PBE0": -6.32, "r²SCAN": -9.49, "PBEsol": -11.4}, "principal_values_in_HSE06_MHz": [-22.5, 1.38, 0.97], "axis_of_b_in_HSE06": "0.14 0.95 0.29", "quadrupole_coupling_eQVzz/h_MHz": {"HSE06": -2.67, "DD-PBE0": -2.83, "r²SCAN": -2.38, "PBEsol": -2.25}, "η_in_HSE06": 0.36}, {"nucleus": "²⁹Si", "count": 1, "place_Å": "-2.90 -0.20 -2.32", "from_the_nearest_atom_with_the_most_spin_Å": 3.5, "neighbours": "4 O at 1.59 to 1.63 Å", "spin_on_each_atom": {"HSE06": 0.0, "DD-PBE0": 0.0, "r²SCAN": 0.0, "PBEsol": 0.0}, "spin_in_its_sphere_in_HSE06": {"d": 0.001}, "isotropic_a_MHz": {"HSE06": 2.87, "DD-PBE0": 2.06, "r²SCAN": 4.36, "PBEsol": 5.39}, "axial_b_MHz": {"HSE06": -0.38, "DD-PBE0": -0.34, "r²SCAN": -0.4, "PBEsol": -0.48}, "principal_values_in_HSE06_MHz": [3.43, 3.06, 2.11], "axis_of_b_in_HSE06": "0.89 0.06 0.46"}, {"nucleus": "²⁹Si", "count": 1, "place_Å": "-1.91 -2.63 1.65", "from_the_nearest_atom_with_the_most_spin_Å": 3.26, "neighbours": "4 O at 1.60 to 1.62 Å", "spin_on_each_atom": {"HSE06": 0.0, "DD-PBE0": 0.0, "r²SCAN": 0.0, "PBEsol": 0.0}, "isotropic_a_MHz": {"HSE06": 1.52, "DD-PBE0": 1.37, "r²SCAN": 1.95, "PBEsol": 1.87}, "axial_b_MHz": {"HSE06": -0.45, "DD-PBE0": -0.45, "r²SCAN": -0.44, "PBEsol": -0.39}, "principal_values_in_HSE06_MHz": [2.05, 1.88, 0.63], "axis_of_b_in_HSE06": "0.36 0.87 -0.33"}, {"nucleus": "²⁹Si", "count": 1, "place_Å": "2.26 -0.17 3.36", "from_the_nearest_atom_with_the_most_spin_Å": 4.24, "neighbours": "4 O at 1.61 Å", "spin_on_each_atom": {"HSE06": 0.0, "DD-PBE0": 0.0, "r²SCAN": 0.0, "PBEsol": 0.0}, "isotropic_a_MHz": {"HSE06": -0.72, "DD-PBE0": -0.69, "r²SCAN": -0.64, "PBEsol": -0.27}, "axial_b_MHz": {"HSE06": -0.23, "DD-PBE0": -0.23, "r²SCAN": -0.24, "PBEsol": -0.23}, "principal_values_in_HSE06_MHz": [-1.18, -0.59, -0.38], "axis_of_b_in_HSE06": "0.65 -0.41 0.65"}], "agreement_between_methods": {"about": "Each is against HSE06. The overlap is 1 − Σ|s − s′|/Σ(|s| + |s′|) over all atoms, and is 1 where their spins are the same. The counts and the mean are over the shells above that have a principal value of 5 MHz or more in HSE06, and the mean is of the changes' sizes, in the principal value whose axis lies nearest to that of HSE06's largest.", "DD-PBE0": {"overlap_of_the_atoms'_spins": 0.96, "shells_with_the_same_sign_of_a": "5 of 5", "same_strongest_shell": true, "mean_change_in_the_largest_principal_value_percent": 8}, "r²SCAN": {"overlap_of_the_atoms'_spins": 0.95, "shells_with_the_same_sign_of_a": "5 of 5", "same_strongest_shell": true, "mean_change_in_the_largest_principal_value_percent": 15}, "PBEsol": {"overlap_of_the_atoms'_spins": 0.85, "shells_with_the_same_sign_of_a": "5 of 5", "same_strongest_shell": true, "mean_change_in_the_largest_principal_value_percent": 17}}, "host_crystal": {"space_group": "P3_221", "primitive_cell_Å": ["4.9192 0.0000 0.0000", "-2.4596 4.2602 0.0000", "0.0000 0.0000 5.4160"], "supercell_matrix": [[-2, 1, 0], [-2, -3, 0], [2, 1, 2]], "nearest_image_Å": 13}, "run_times": ["a rough start in PBEsol or PBEsol+U, an HSE06 relaxation, and the couplings in HSE06 and then in the three other methods, in VASP (144 atoms): 5,317 s on 16 vCPUs (AMD EPYC)."]}